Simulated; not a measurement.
{"formula": "CrCo5Al6", "space_group": "Cmmm", "property": "electric field gradients and quadrupole couplings", "method": {"name": "r²SCAN", "program": "dft", "known_error": "In our tests on 74 crystals, none a known magnet or with a U, 83 quadrupole couplings lay typically 10% from the measured ones, but small ones can be far off, and in four salts with nearly degenerate d orbitals Fe's Mössbauer splittings were mostly 1.6 to 3 times too large."}, "notes": ["The gradients are for atoms at rest. Vzz is the tensor's principal value of largest size. A coupling is the size of eQVzz/h, for the isotope's tabulated quadrupole moment Q (Stone, IAEA, INDC(NDS)-0833, 2021). A site's number counts its element's sites in the structure's order.", "The gradients are those of the magnetic state, whose order, uneven filling of the orbitals or slight distortion can give a site a gradient or an asymmetry that the structure's symmetry forbids. Where it makes a site's atoms differ, the largest is given. An NQR line leaves out the hyperfine field of that order, which would split it.", "The remaining notes are on the crystal's structure and ground state.", "r²SCAN puts the magnetic metals Cr, Fe and Co too low in energy beside many of their compounds, so one that has been made can seem unstable, most of all where that element is among its competing phases.", "r²SCAN can give a metal moments that are too large, or that the real one lacks, and can choose the wrong order."], "caution": "Some of these results are doubtful; see the notes after them.", "structure": {"cell": {"a": 4.081, "b": 12.257, "c": 5.684}, "sites": [["Cr", "2a", 0, 0, 0], ["Co", "2d", 0, 0, 0.5], ["Co", "4i", 0, 0.3362, 0], ["Co", "4j", 0, 0.3339, 0.5], ["Al", "4l", 0, 0.5, 0.2632], ["Al", "8n", 0, 0.1716, 0.2551]], "relaxed_in": "r²SCAN", "starting_structure": "a calculated one from the Alexandria database"}, "values": {"sites": {"Cr": {"Vzz_1e21_V_per_m2": -1.17, "asymmetry": 0.42, "isotope": "53Cr", "quadrupole_coupling_size_MHz": 4.24, "highest_NQR_line_MHz": 2.18}, "Co1": {"Vzz_1e21_V_per_m2": -2.37, "asymmetry": 0.03, "isotope": "59Co", "quadrupole_coupling_size_MHz": 24.0, "highest_NQR_line_MHz": 5.15}, "Co2": {"Vzz_1e21_V_per_m2": 0.82, "asymmetry": 0.54, "isotope": "59Co", "quadrupole_coupling_size_MHz": 8.29, "highest_NQR_line_MHz": 1.72}, "Co3": {"Vzz_1e21_V_per_m2": -1.22, "asymmetry": 0.25, "isotope": "59Co", "quadrupole_coupling_size_MHz": 12.3, "highest_NQR_line_MHz": 2.63}, "Al1": {"Vzz_1e21_V_per_m2": -0.2, "asymmetry": 0.13, "Vzz_axis": "along a", "isotope": "27Al", "quadrupole_coupling_size_MHz": 0.712, "highest_NQR_line_MHz": 0.213}, "Al2": {"Vzz_1e21_V_per_m2": 0.06, "asymmetry": 0.81, "Vzz_axis": "at 69° to its shortest bond (to Co)", "isotope": "27Al", "quadrupole_coupling_size_MHz": 0.224, "highest_NQR_line_MHz": 0.061}}}, "ground_state": {"method": "r²SCAN", "program": "dft", "energy_above_hull_meV_per_atom": 34, "magnetic_order": "ferrimagnetic"}, "notes_on_the_results": {"notes": ["By Löwdin's projections, Al1's p orbital along the axis of Vzz holds 0.82 electrons, and the two across it 0.80 each on average; Al2's p orbital along the axis of Vzz holds 0.80 electrons, and the two across it 0.81 each on average. These counts move charge from anions to cations, so they compare only between sites with like neighbours, and to about 0.03 electron. In our tests an imbalance of under 0.2 electron followed the gradient poorly.", "At Cr, Co1, Co2 and Co3, a coarser mesh of k-points may change the gradient by up to a quarter, or by 0.04 × 10²¹ V/m² where it is small.", "Where the asymmetry is near 1, Vzz's sign and axis say little."]}, "run_times": {"this_property": ["r²SCAN single point with electric field gradients, 2 runs (12 atoms, spin-polarised): 49 s (576 k-points) and 91 s (1,344 k-points) on 16 vCPUs (AMD EPYC).", "r²SCAN single point (12 atoms, 576 k-points, spin-polarised): 56 s on 16 vCPUs (AMD EPYC).", "Together these used 52 vCPU-minutes."]}}